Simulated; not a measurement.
{"formula": "Mn2GaN", "space_group": "P6_3/mmc", "property": "Bader charges", "method": {"name": "r²SCAN, with Bader's analysis of the density", "program": "our DFT code", "known_error": "In our tests on over 100 crystals, our DFT code's and VASP's mean charges of an element differed by 0.01 e in the median, and by about 0.3 e at most, in perchlorates, where our DFT code's match a calculation with all the electrons."}, "notes": ["A Bader charge is not an oxidation state: in a salt it's usually smaller, and in an alloy it also counts how the atoms share the space.", "Our own script averages the atoms' charges, and gives any maximum of the density on a bond between two like atoms of a non-metal or metalloid to those atoms.", "Electrons between the atoms, as in an electride, count as an atom's unless the density has a maximum there.", "The remaining notes are on the crystal's structure and ground state.", "r²SCAN can give a metal moments that are too large, or that the real one lacks, and can choose the wrong order.", "r²SCAN's large moments on Mn made several metals' volumes over 5% too large in our tests."], "caution": "The crystal's structure or ground state is in some doubt; see the notes after the results.", "structure": {"cell": {"a": 2.925, "c": 12.942}, "sites": [["Mn", "4f", "1/3", "2/3", 0.5879], ["Ga", "2c", "1/3", "2/3", 0.25], ["N", "2a", 0, 0, 0]], "relaxed_in": "r²SCAN", "starting_structure": "a calculated one from the Open Quantum Materials Database"}, "values": {"mean_charges_e": {"Mn": 0.97, "Ga": -0.39, "N": -1.55}, "mean_basin_volumes_Å3": {"Mn": 10.3, "Ga": 17.3, "N": 10.0}}, "ground_state": {"method": "r²SCAN", "program": "our DFT code", "energy_above_hull_meV_per_atom": 35, "magnetic_order": "antiferromagnetic"}, "notes_on_the_results": {"notes": ["The remaining notes are on the crystal's structure and ground state.", "In its magnetic order, a distortion strains the crystal by up to 0.2% and shifts atoms by up to 0.05 Å, which is averaged out in the structure that is given."]}, "run_times": {"this_property": ["Our DFT code, r²SCAN single point with Bader charges (16 atoms, 600 k-points, spin-polarised): 42 s on 16 vCPUs (AMD EPYC)."]}}